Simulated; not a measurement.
{"formula": "Na3LaU2S6", "space_group": "C2/m", "property": "relaxed structure and formation energy", "method": {"name": "r²SCAN", "program": "dft", "known_error": "On compounds of Pa to Cm in our tests, with or without rVV10, it missed over 50 measured formation enthalpies by 0.07 to 0.08 eV per atom and 147 volumes by 2.2% on average. Its competing phases and elements may have used any of our builds. Put on one zero, their energies agreed within 0.13 meV per atom in nine of ten, but about one magnetic run in fifty ended in another state."}, "notes": ["A learned potential took the relaxation's first steps, and DFT finished it. No distortion of lower symmetry was looked for, except any that an order of spins or orbitals brings, so the crystal may be unstable against one.", "The values with spin–orbit coupling rest on a further run, with no atom moved and the spins started along c. All the others leave it out. With Pa to Cm we haven't tested the coupling's effect on the formation energy against measurement, and it can differ much between functionals and between programs.", "The hull is built from a list of measured and predicted phases of these elements, in the same method. Most of those were relaxed by a learned potential and then loosely by DFT, which in a few left the potential's cell as it was.", "In our tests the cohesive energies of Th to Cm missed by up to 1 eV per atom.", "A label such as Na1 counts that element's sites, in the structure's order.", "The formation energy is relative to bcc Na, double hcp La, α-U and orthorhombic S₈.", "Our list of phases has no other structure of this formula, so none was compared.", "A partly filled 5f shell has several states in r²SCAN, and a calculation can end in one that is up to 0.1 eV per atom above the lowest, with another gap and another ranking of the magnetic orders.", "The moments on uranium are the spins alone, without the orbital moment, which opposes the spin and is usually as large or larger. The real moments on uranium, and their order, may be quite different, or they may vanish.", "Uranium has no stable isotope, so this crystal is radioactive.", "r²SCAN can choose the wrong magnetic order, or give one to a crystal that really has none."], "caution": "Some of these results are doubtful; see the notes after them.", "structure": {"cell": {"a": 7.17, "b": 12.418, "c": 7.053, "beta": 109.91}, "sites": [["Na", "2a", 0, 0, 0], ["Na", "4g", 0, 0.3337, 0], ["La", "2d", 0, 0.5, 0.5], ["U", "4h", 0, 0.1667, 0.5], ["S", "4i", 0.2374, 0, 0.7349], ["S", "8j", 0.2519, 0.1702, 0.2652]], "relaxed_in": "r²SCAN", "before_relaxation": {"source": "a calculated one from the Alexandria database", "space_group": "C2/m", "cell": {"a": 7.025, "b": 12.171, "c": 7.13, "beta": 109.26}, "sites": [["Na", "2a", 0, 0, 0], ["Na", "4g", 0, 0.3346, 0], ["La", "2d", 0, 0.5, 0.5], ["U", "4h", 0, 0.1666, 0.5], ["S", "4i", 0.2312, 0, 0.7336], ["S", "8j", 0.2492, 0.1736, 0.2687]]}}, "values": {"formation_energy_eV_per_atom": -1.878, "energy_above_hull_meV_per_atom": 6, "cohesive_energy_eV_per_atom": 4.86, "band_gap_eV": 0.07, "gap_is_direct": false, "least_direct_gap_eV": 0.14, "density_g_per_cm3": 4.93, "volume_Å3_per_atom": 24.6, "magnetic_order": "ferromagnetic", "kind_of_order_is_decided_in_this_method": false, "net_moment_μB_per_formula_unit": 6.0, "formation_energy_with_spin_orbit_eV_per_atom": -1.859, "band_gap_with_spin_orbit_eV": 0.0, "dimensions_of_bonding": 3, "is_polar": false, "nearest_neighbours_Å": {"U–S": 2.83, "La–S": 2.89, "Na–S": 2.93}, "neighbours": {"Na1": "6 S (2 at 2.93 and 4 at 2.99 Å) [NaS₆ octahedron]", "Na2": "6 S (2 at 2.93 and 4 at 2.99 Å) [NaS₆ octahedron]", "La": "6 S (4 at 2.89 and 2 at 2.90 Å) [LaS₆ octahedron, angles 86 to 94°]", "U": "6 S (4 at 2.83 and 2 at 2.84 Å) [US₆ octahedron, angles 86 to 93°]", "S1": "2 U at 2.83 Å, 1 La at 2.90 Å and 3 Na (1 at 2.93 and 2 at 2.99 Å)", "S2": "2 U at 2.83 and 2.84 Å, 1 La at 2.89 Å and 3 Na (1 at 2.93 and 2 at 2.99 Å)"}, "lowest_mixture_of_other_formulas": [{"formula": "NaUS2", "space_group": "R-3m", "share_of_atoms": 0.667, "formation_energy_eV_per_atom": -1.759, "structure_is_from": "our own calculations"}, {"formula": "NaLaS2", "space_group": "R-3m", "share_of_atoms": 0.333, "formation_energy_eV_per_atom": -2.131, "structure_is_from": "the Materials Project"}], "energy_above_that_mixture_meV_per_atom": 6}, "notes_on_the_results": {"notes": ["Through its 6 S, each Na shares edges with 6 Na, 2 La and 4 U, and corners with 2 La and 4 U. Through its 6 S, La shares edges with 6 Na and 6 U, and corners with 6 Na. Through its 6 S, U shares edges with 6 Na, 3 La and 3 U, and corners with 6 Na.", "The magnetic order is undecided, since the lowest states are too close to rank with confidence.", "The magnetic order is in doubt, since the runs that ranked the orders may have filled the orbitals differently.", "The band gap is indirect, from Γ to the zone-boundary point k = (0.5, 0.5, −0.5). Both edges of the gap belong to the majority spin. The least direct gap within one spin lies at the zone-boundary point k = (0, 1, 0). r²SCAN puts the filled 5f levels of uranium too high and the empty ones too low, so the real gap may be much wider than r²SCAN's. Here k is in the reciprocal axes of the conventional cell.", "With spin–orbit coupling it has no gap, as the valence and conduction bands, of both spins together, touch."]}, "run_times": {"relaxation_and_ground_state": ["The learned potential PET-OMat, first guess at the structure, which DFT may not use (12 atoms): 12 s on 4 vCPUs (AMD EPYC).", "r²SCAN single point (12 atoms, 36 k-points, spin-polarised): 7.7 min on 4 vCPUs (Intel Xeon).", "r²SCAN single point, 17 runs (spin-polarised): from 39 s (24 atoms, 96 k-points, light settings) to 17 min (24 atoms, 80 k-points) on 16 vCPUs, summing to 1.7 h.", "r²SCAN relaxation, 4 runs (spin-polarised): from 2.1 min (24 atoms, 32 k-points, 2 steps) to 10 min (12 atoms, 288 k-points, 4 steps) on 16 vCPUs, summing to 24 min.", "r²SCAN relaxation, 2 runs (24 atoms, spin-polarised): 8.6 min (32 k-points, 4 steps) and 11 min (96 k-points, 2 steps) on 32 vCPUs (Intel Xeon).", "r²SCAN single point, 6 runs: from 11 s (12 atoms, 180 k-points, light settings) to 93 s (24 atoms, 96 k-points, spin-polarised, light settings) on 16 vCPUs (Intel Xeon), summing to 6.2 min.", "r²SCAN relaxation, with its SCF unconverged, 2 runs (24 atoms, spin-polarised): 3.5 min (32 k-points) and 5.6 min (96 k-points) on 16 vCPUs (Intel Xeon).", "r²SCAN single point with band energies, 3 runs (12 atoms, spin-polarised): from 5.0 min (96 k-points, bands at 14 k-points) to 16 min (288 k-points, bands at 45 k-points) on 16 vCPUs (Intel Xeon), summing to 33 min.", "r²SCAN+SOC single point with band energies (12 atoms, 96 k-points, bands at 14 k-points): 5.9 min on 16 vCPUs (Intel Xeon).", "Together these used 59 vCPU-hours."]}}